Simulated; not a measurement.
{"formula": "SrCuScSe2S", "space_group": "Cmcm", "property": "self-trapping of a carrier as a small polaron", "of": {"carrier": "electron"}, "method": {"name": "r²SCAN supercell at one k-point, searched from several distortions in PBEsol, with the carrier's self-interaction avoided by taking its energy from an orbital of the distorted, neutral cell and its forces from a run with a twentieth of it", "program": "VASP 6.6.1, with our DFT code for the permittivities", "known_error": "In 34 cases in oxides and halides, of which only three were free holes, it agreed with measurement on whether a carrier traps itself."}, "notes": ["A starting distortion around a single atom was calculated for Sc, and for no other element.", "Only a few of the crystal's bonds and sites were distorted, so a trap elsewhere isn't ruled out.", "The remaining notes are on the crystal's structure and ground state.", "r²SCAN puts Cu's and Ag's filled d levels too high, so such a compound's gap is typically 0.6 to 1.1 eV too narrow, and can close."], "structure": {"cell": {"a": 3.935, "b": 13.292, "c": 9.914}, "sites": [["Sr", "4c", 0, 0.2606, 0.25], ["Cu", "4c", 0, 0.5253, 0.25], ["Sc", "4a", 0, 0, 0], ["Se", "8f", 0, 0.3635, 0.5564], ["S", "4c", 0, 0.9319, 0.25]], "relaxed_in": "r²SCAN", "starting_structure": "a calculated one from the Open Quantum Materials Database"}, "values": {"trapping_energy_eV": 0.0}, "ground_state": {"method": "r²SCAN", "program": "our DFT code", "energy_above_hull_meV_per_atom": 0, "magnetic_order": "none"}, "notes_on_the_results": {"notes": ["The supercell has 60 atoms, and its images lie 9.9 Å apart. In that cell, at one mean-value k-point, away from Γ, VASP relaxed two starting distortions with PBEsol, in which none bound the electron, and then the likeliest of them with r²SCAN. In r²SCAN, at that k-point, the undistorted cell's lowest empty orbital is 72% on Sc, 10% on Se, 8% on Sr and 8% on Cu, counting only what lies within spheres about the atoms, which would miss much of it if it is s-like.", "No self-trapped electron was found. From the likeliest starting structure it spread too far to count as localised in both functionals, even when the forces that it exerts on the atoms were artificially increased. So the trapping energy is given as 0. A large polaron, wider than the cell, isn't ruled out."]}, "run_times": {"this_property": ["Our DFT code, r²SCAN single point (12 atoms, 48 k-points): 14 s on 4 vCPUs (Intel Xeon).", "Our DFT code, r²SCAN DFPT Γ-point phonons, permittivity and Born charges with their ground state (12 atoms, 96 k-points, further k-points of its own for the field's response): 53 s on 16 vCPUs (AMD EPYC).", "pydefect, finite-size charge corrections: 2 s on 4 vCPUs (AMD EPYC)."]}}